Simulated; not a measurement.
{"formula": "PaPuO4", "space_group": "I4_1/amd", "property": "electric field gradients and quadrupole couplings", "method": {"name": "r²SCAN+U (U = 1 eV on Pu)", "program": "dft", "known_error": "In our tests on 74 crystals, none a known magnet or with a U, 83 quadrupole couplings lay typically 10% from the measured ones, but small ones can be far off, and in four salts with nearly degenerate d orbitals Fe's Mössbauer splittings were mostly 1.6 to 3 times too large."}, "notes": ["The gradients are for atoms at rest. Vzz is the tensor's principal value of largest size. A coupling is the size of eQVzz/h, for the isotope's tabulated quadrupole moment Q (Stone, IAEA, INDC(NDS)-0833, 2021).", "Spin–orbit coupling is left out, which can move the gradients at and beside Pa and Pu. In our tests it moved some heavy elements' by next to nothing, and Bi's in Bi₂Se₃ by over half.", "The remaining notes are on the crystal's structure and ground state.", "Few compounds of Pa have been made, so a missing competing phase is likelier than usual.", "The ground state's two gaps alone don't show whether spin–orbit coupling has inverted the bands.", "With spin–orbit coupling a gap in r²SCAN+U is usually too narrow, unless the bands are inverted, so it needn't be nearer the real one than the gap without.", "r²SCAN+U can choose the wrong magnetic order, or give one to a crystal that really has none."], "caution": "Some of these results are doubtful; see the notes after them.", "structure": {"origin_choice": 2, "cell": {"a": 5.473, "c": 10.839}, "sites": [["Pa", "4a", 0, 0.75, 0.125], ["Pu", "4b", 0, 0.25, 0.375], ["O", "16f", 0.233, 0, 0]], "relaxed_in": "r²SCAN+U (U = 1 eV on Pu)", "starting_structure": "a calculated one from the Materials Project"}, "values": {"sites": {"Pa": {"Vzz_1e21_V_per_m2": null}, "Pu": {"Vzz_1e21_V_per_m2": null}, "O": {"Vzz_1e21_V_per_m2": 0.86, "asymmetry": 0.75, "isotope": "17O", "quadrupole_coupling_size_MHz": 0.529, "highest_NQR_line_MHz": 0.146}}}, "ground_state": {"method": "r²SCAN+U", "program": "dft", "energy_above_hull_meV_per_atom": 0, "magnetic_order": "ferromagnetic", "kind_of_order_is_decided_in_this_method": false}, "notes_on_the_results": {"notes": ["In 10²¹ V/m², Vzz comes out as −5.97 (asymmetry 0.98) at Pa and −9.1 (asymmetry 0.05) at Pu. That isn't given as a value, since the f shell may be partly filled, and this calculation can't be relied on for which of its orbitals are filled.", "By Löwdin's projections, O's p orbital along the axis of Vzz holds 1.58 electrons, and the two across it 1.61 each on average. These counts move charge from anions to cations, so they compare only between sites with like neighbours, and to about 0.03 electron. In our tests an imbalance of under 0.2 electron followed the gradient poorly.", "The gradients are those of the magnetic state, whose order, uneven filling of the orbitals or slight distortion can give a site a gradient or an asymmetry that the structure's symmetry forbids. Where it makes a site's atoms differ, the largest is given. Vzz runs from +0.76 to +0.86 at O. An NQR line leaves out the hyperfine field of that order, which would split it.", "Where the asymmetry is near 1, Vzz's sign and axis say little.", "The remaining notes are on the crystal's structure and ground state.", "The ground state's moments on plutonium are the spins alone, without the orbital moments that spin–orbit coupling brings. The real moments on plutonium, and their order, may be quite different, or they may vanish.", "The magnetic order is undecided, since the lowest states are too close to rank with confidence.", "An order of the f orbitals shifts atoms by up to 0.02 Å, which is averaged out in the structure that is given.", "The electrons with a U may settle in several states, and this is the lowest that a search found in this cell."]}, "run_times": {"this_property": ["r²SCAN+U single point with electric field gradients (12 atoms, 256 k-points, spin-polarised): 4.1 min on 4 vCPUs (Intel Xeon).", "r²SCAN+U single point (12 atoms, 256 k-points, spin-polarised): 4.3 min on 4 vCPUs (Intel Xeon).", "Together these used 34 vCPU-minutes."]}}